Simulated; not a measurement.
{"formula": "Ag2HgGeO4", "space_group": "Fmm2", "property": "orbital make-up of the electronic states", "method": {"name": "r²SCAN, with Löwdin's projections of the states", "program": "our DFT code", "known_error": "In our tests on 61 crystals, our DFT code and VASP agreed within 0.05 eV on a centre and 1 point on a share nine times in ten, but another choice of orbitals often changes a share by 10 to 60% of itself, and typically moves a centre by 0.1 eV, or by 0.3 for an early metal's d and 0.7 for a metal's p."}, "notes": ["Our DFT code projects the states on free atoms' orbitals, made orthogonal by Löwdin's method, and our own script averages over energy, so counts and shares are approximate.", "A shell's centre is the mean energy of the middle 80% of its filled states, over all its element's atoms, and its marks are the means around their 10% and 90% points. Its count includes its share of the bonds, so a formally empty shell has one too.", "What a shell has below the lowest energy that is counted, as in the 2s bands of N, O and F, is left out, so its count can be short.", "Energies are from the Fermi level, and states are counted down to −12 eV, or −17 for Hg 5d and Ge 4s. A shell may have gaps between its marks, so its centre is a mean and needn't be a level. Weight in a distant band can pull a mark far out, and the centre too.", "Densities of states are of both spins, and are converged to about 5%, except beside narrow peaks and in dips. Those at the Fermi level are averaged over about 0.1 eV, so beside a steep edge they take in its tail.", "The rest of the states lies in shells that aren't named, such as most elements' outer s, or in no orbital, as between the atoms. Most metals' empty p shells aren't projected on, so their neighbours' counts and shares take in part of that weight.", "These states are calculated without spin–orbit coupling, which would split Hg 5d.", "The remaining notes are on the crystal's structure and ground state.", "r²SCAN puts Cu's and Ag's filled d levels too high, so such a compound's gap is typically 0.8 to 1.5 eV too narrow, and can close."], "caution": "Some of these results are doubtful; see the notes after them.", "values": {"filled_shells": {"Ag 4d": {"electrons_per_atom": 9.9, "centre_eV": -1.8, "lower_mark_eV": -3.6, "upper_mark_eV": -0.5}, "Hg 5d": {"electrons_per_atom": 9.8, "centre_eV": -5.85, "lower_mark_eV": -6.8, "upper_mark_eV": -3.3}, "Ge 4s": {"electrons_per_atom": 0.5, "centre_eV": -7.75, "lower_mark_eV": -8.2, "upper_mark_eV": -4.5}, "Ge 4p": {"electrons_per_atom": 1.0, "centre_eV": -4.75, "lower_mark_eV": -6.5, "upper_mark_eV": -1.7}, "O 2p": {"electrons_per_atom": 5.1, "centre_eV": -3.34, "lower_mark_eV": -6.6, "upper_mark_eV": -0.6}}, "states_at_the_fermi_level_per_eV_per_atom": 0.036, "mean_states_per_eV_per_atom_in_ranges_from_the_fermi_level": {"−1.5 to 0 eV": 1.1, "−0.3 to 0 eV": 0.88, "0 to 0.3 eV": 0.011, "0 to 1.5 eV": 0.033}, "shares_at_the_fermi_level_percent": {"O 2p": 49, "Ag 4d": 46, "Hg 5d": 2, "the rest": 2}, "states_at_the_fermi_level_per_eV_per_atom_of_its_element": {"Ag 4d": 0.066, "Hg 5d": 0.006, "Ge 4s": 0.0, "Ge 4p": 0.001, "O 2p": 0.035}}, "structure": {"cell": {"a": 6.661, "b": 6.844, "c": 10.677}, "sites": [["Ag", "8b", 0.25, 0.25, 0], ["Hg", "4a", 0, 0, 0.2181], ["Ge", "4a", 0, 0, 0.7631], ["O", "8c", 0, 0.201, 0.658], ["O", "8d", 0.2179, 0, 0.8548]], "relaxed_in": "r²SCAN", "starting_structure": "a calculated one from the Alexandria database"}, "ground_state": {"method": "r²SCAN", "program": "our DFT code", "energy_above_hull_meV_per_atom": 72, "magnetic_order": "none"}, "notes_on_the_results": {"notes": ["Averaged over about 0.1 eV, the curve that gives the ranges' means has 0.276 at its own Fermi level, so the figures at the Fermi level depend much on how the states are smeared and sampled.", "Within 1.5 eV of the Fermi level the density of states, per eV and atom and averaged over about 0.1 eV, is highest (1.54) at −1.30 eV. It stays above half of that from −2.23 to −0.08 eV. Within 1.5 eV of the Fermi level it is lowest (0.010) at +0.20 eV."]}, "run_times": {"this_property": ["Our DFT code, r²SCAN single point with density of states (8 atoms, 8×8×8 k-mesh, 15×15×15 k-mesh for the density of states): 26 s on 16 vCPUs (AMD EPYC)."]}}